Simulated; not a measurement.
{"property": "how strain changes a point defect's energies", "host": "B2 NiAl", "formula": "NiAl", "defect": "Ag on a site of Ni", "symbol": "Ag_Ni", "method": "Plane-wave PAW DFT, in a supercell of 128 sites with 6×6×6 k-points, Methfessel–Paxton smearing of 0.2 eV and the defect's own symmetry, at 0 K and without vibrations, dispersion or spin–orbit coupling. It started on that site and was rattled and relaxed, and no other site was searched. PBEsol relaxed the atoms to 0.005 eV/Å without strain, and to 0.01 at each strain of the series. r²SCAN and RPBE each moved the atoms again, without strain. Each method has its own lattice and elastic constants, and its cutoff's middle is 390 eV in PBEsol, 570 eV in r²SCAN and 390 eV in RPBE. Each relaxed cell was searched for lower electronic states of that symmetry. A strained one starts from the unstrained structure and magnetic order, so another form may come lower under strain. Dipoles come from the stress less the perfect supercell's, averaged over the defect's own symmetry.", "known_error": "On about 4×4×4 k-points the main method (PBEsol, or RPBE in Fe, Co and Ni) missed 63 measured volumes of solutes and vacancies in elemental metals by just over 25% of their mean size on average, with every clear sign right, which narrowly fails a mark that was set beforehand. It was worst in iron and for both vacancies that were checked, whose contractions came out about twice the measured ones. No compound was checked. The series' departures from straight lines depend on the k-mesh, and are unsure.", "definitions": "Strain and stress are positive in tension. The conventional cell's a lies along x and its b in the plane of x and y, and tensors are listed as xx, yy, zz, yz, xz and xy. The elastic dipole is minus the formation energy's slope in the strain, with the atoms' chemical potentials fixed. The relaxation volume is that energy's slope in the pressure, where 1 Å³ is 6.24 meV/GPa. It's the crystal's change of volume at a fixed number of sites. An atom's listed neighbours are only its nearest, and may leave out bonds that are over about a tenth longer. Under biaxial strain the crystal is a film on the named plane with a free face, and under uniaxial stress a bar along the named direction with free sides, both by linear elasticity.", "notes": [], "host_crystal": {"space_group": "Pm-3m", "a_b_c_Å": {"PBEsol": [2.862, 2.862, 2.862], "r²SCAN": [2.864, 2.864, 2.864], "RPBE": [2.916, 2.916, 2.916]}, "volume_per_atom_Å3": {"PBEsol": 11.72, "r²SCAN": 11.74, "RPBE": 12.4}, "bulk_modulus_GPa": {"PBEsol": 173, "r²SCAN": 176, "RPBE": 149}, "elastic_constants_in_PBEsol_GPa": {"C11": 225, "C12": 147, "C44": 128}}, "structure_in_PBEsol": {"point_group_within_0.04_Å": "m-3m", "in_words": "One Ag has 8 Al at 2.58 Å and 6 Ni at 2.87 Å, and lies on a site of Ni, which in the perfect crystal has 8 neighbours at a mean 2.48 Å.", "nearest_atoms_Å": ["Ag 0.00 0.00 0.00", "Al 1.49 1.49 1.49", "Al -1.49 1.49 1.49", "Al 1.49 1.49 -1.49", "Al -1.49 1.49 -1.49", "Al -1.49 -1.49 1.49", "Al 1.49 -1.49 1.49", "Al -1.49 -1.49 -1.49", "Al 1.49 -1.49 -1.49", "Ni 0.00 0.00 2.87", "Ni 2.87 0.00 0.00", "Ni -2.87 0.00 0.00", "Ni 0.00 0.00 -2.87", "Ni 0.00 2.87 0.00", "Ni 0.00 -2.87 0.00"]}, "Bader_charges_and_volumes_in_PBEsol": "Ag -1.59 e and 20.1 Å³; the perfect host's Al +1.74 e and 6.2 Å³; the perfect host's Ni -1.74 e and 17.2 Å³", "elastic_dipole_eV": {"PBEsol": [8.6, 8.6, 8.6, 0.0, 0.0, 0.0], "r²SCAN": [9.1, 9.1, 9.1, 0.0, 0.0, 0.0], "RPBE": [8.1, 8.1, 8.1, 0.0, 0.0, 0.0]}, "relaxation_volume_Å3": {"PBEsol": 8.0, "r²SCAN": 8.3, "RPBE": 8.7}, "slopes_of_the_formation_energy": {"meV_per_%_of_biaxial_strain": {"(0 0 1)": {"PBEsol": -60, "r²SCAN": -66, "RPBE": -56}}, "meV_per_%_of_strain_under_uniaxial_stress": {"[1 0 0]": {"PBEsol": -18, "r²SCAN": -20, "RPBE": -17}}}, "agreement_of_the_methods": "Each of the defect's volumes and slopes has 3 methods. Of the 3 that aren't close to zero, they agree on every sign, and their range is a median 16% of the largest size.", "series_in_PBEsol": {"hydrostatic_pressure": {"volume_change_%": [-1.5, 0.0, 1.5], "pressure_GPa": [2.68, 0.0, -2.5], "defect": {"change_in_formation_energy_meV": [132, 0, -127], "mean_distance_from_Ag_to_its_8_nearest_Al_Å": [2.57, 2.583, 2.596]}}, "biaxial_strain_on_(0 0 1)": {"strain_%": [-2.0, -1.0, 0.0, 1.0, 2.0], "stress_GPa": [-3.42, -1.75, 0.0, 1.86, 3.87], "volume_change_per_unit_strain": 0.69, "defect": {"change_in_formation_energy_meV": [127, 61, 0, -59, -114], "mean_distance_from_Ag_to_its_8_nearest_Al_Å": [2.572, 2.577, 2.583, 2.59, 2.598]}}, "uniaxial_stress_along_[1 0 0]": {"strain_%": [-1.0, 0.0, 1.0], "stress_GPa": [-1.16, 0.0, 1.02], "volume_change_per_unit_strain": 0.21, "defect": {"change_in_formation_energy_meV": [18, 0, -18], "mean_distance_from_Ag_to_its_8_nearest_Al_Å": [2.581, 2.583, 2.585]}}}, "run_times": ["PBEsol relaxation, in the DFT code (128 atoms): 34 s on 32 vCPUs (Intel Xeon).", "PBEsol relaxation and search for lower states of the perfect supercell, in the DFT code (128 atoms): 56 s on 32 vCPUs (AMD EPYC).", "PBEsol relaxation and search for lower states, in the DFT code (128 atoms): 74 s on 32 vCPUs (AMD EPYC).", "PBEsol relaxations and searches for lower states under strain of the perfect supercell, in the DFT code, 3 runs (128 atoms): 116 to 393 s each on 32 vCPUs (AMD EPYC).", "PBEsol relaxations and searches for lower states under strain, in the DFT code, 3 runs (128 atoms): 213 to 646 s each on 32 vCPUs (AMD EPYC, Intel Xeon).", "r²SCAN relaxation and search for lower states of the perfect supercell, in the DFT code (128 atoms): 123 s on 32 vCPUs (AMD EPYC).", "r²SCAN relaxation and search for lower states, in the DFT code (128 atoms): 273 s on 32 vCPUs (Intel Xeon).", "RPBE relaxation and search for lower states of the perfect supercell, in the DFT code (128 atoms): 76 s on 32 vCPUs (AMD EPYC).", "RPBE relaxation and search for lower states, in the DFT code (128 atoms): 76 s on 32 vCPUs (AMD EPYC)."]}